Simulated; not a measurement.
{"formula": "Zn7Mo6O24", "space_group": "P-1", "property": "electric field gradients and quadrupole couplings", "method": {"name": "r²SCAN+U (U = 2.7 eV on Mo)", "program": "dft", "known_error": "In our tests on 74 crystals, none a known magnet or with a U, 83 quadrupole couplings lay typically 10% from the measured ones, but small ones can be far off, and in four salts with nearly degenerate d orbitals Fe's Mössbauer splittings were mostly 1.6 to 3 times too large."}, "notes": ["The gradients are for atoms at rest. Vzz is the tensor's principal value of largest size. A coupling is the size of eQVzz/h, for the isotope's tabulated quadrupole moment Q (Stone, IAEA, INDC(NDS)-0833, 2021). A site's number counts its element's sites in the structure's order.", "The gradients are those of the magnetic state, whose order, uneven filling of the orbitals or slight distortion can give a site a gradient or an asymmetry that the structure's symmetry forbids. Where it makes a site's atoms differ, the largest is given. An NQR line leaves out the hyperfine field of that order, which would split it.", "The remaining notes are on the crystal's structure and ground state.", "The gap in r²SCAN+U may be too narrow, but a U on Mo or W can also open a gap in a crystal that is really a metal.", "r²SCAN+U can choose the wrong magnetic order, or give one to a crystal that really has none.", "A U can give moments to a compound with one d electron that really has none, as it does the metal SrVO₃, and VO₂, whose ions really pair."], "caution": "Some of these results are doubtful; see the notes after them.", "structure": {"cell": {"a": 6.99, "b": 8.171, "c": 9.907, "alpha": 103.95, "beta": 105.17, "gamma": 100.94}, "sites": [["Zn", "1a", 0, 0, 0], ["Zn", "2i", 0.0424, 0.6966, 0.5091], ["Zn", "2i", 0.2673, 0.7769, 0.2766], ["Zn", "2i", 0.3854, 0.4517, 0.1057], ["Mo", "2i", 0.0971, 0.5935, 0.8418], ["Mo", "2i", 0.227, 0.149, 0.7726], ["Mo", "2i", 0.4088, 0.226, 0.3849], ["O", "2i", 0.0182, 0.2213, 0.6783], ["O", "2i", 0.0599, 0.55, 0.6454], ["O", "2i", 0.1121, 0.8086, 0.9502], ["O", "2i", 0.1477, 0.536, 0.1484], ["O", "2i", 0.1767, 0.9269, 0.6841], ["O", "2i", 0.229, 0.1772, 0.9578], ["O", "2i", 0.2408, 0.2795, 0.4792], ["O", "2i", 0.2862, 0.0113, 0.2588], ["O", "2i", 0.3312, 0.5233, 0.9155], ["O", "2i", 0.3502, 0.7613, 0.4839], ["O", "2i", 0.4459, 0.3688, 0.2825], ["O", "2i", 0.4703, 0.253, 0.7673]], "relaxed_in": "r²SCAN+U (U = 2.7 eV on Mo)", "starting_structure": "a calculated one from the Materials Project"}, "values": {"sites": {"Zn1": {"Vzz_1e21_V_per_m2": 13.9, "asymmetry": 0.8, "Vzz_axis": "at 89° to its shortest bond (to O)", "isotope": "67Zn", "quadrupole_coupling_size_MHz": 40.9, "highest_NQR_line_MHz": 11.2}, "Zn2": {"Vzz_1e21_V_per_m2": 2.91, "asymmetry": 0.67, "Vzz_axis": "towards a neighbouring O", "isotope": "67Zn", "quadrupole_coupling_size_MHz": 8.58, "highest_NQR_line_MHz": 2.4}, "Zn3": {"Vzz_1e21_V_per_m2": -4.69, "asymmetry": 0.49, "Vzz_axis": "at 21° to its shortest bond (to O)", "isotope": "67Zn", "quadrupole_coupling_size_MHz": 13.8, "highest_NQR_line_MHz": 3.98}, "Zn4": {"Vzz_1e21_V_per_m2": 7.1, "asymmetry": 0.18, "Vzz_axis": "at 89° to its shortest bond (to O)", "isotope": "67Zn", "quadrupole_coupling_size_MHz": 20.9, "highest_NQR_line_MHz": 6.24}, "Mo1": {"Vzz_1e21_V_per_m2": -7.55, "asymmetry": 0.43, "isotope": "95Mo", "quadrupole_coupling_size_MHz": 4.02, "highest_NQR_line_MHz": 1.16}, "Mo2": {"Vzz_1e21_V_per_m2": -4.69, "asymmetry": 0.9, "isotope": "95Mo", "quadrupole_coupling_size_MHz": 2.5, "highest_NQR_line_MHz": 0.672}, "Mo3": {"Vzz_1e21_V_per_m2": 2.62, "asymmetry": 0.91, "isotope": "95Mo", "quadrupole_coupling_size_MHz": 1.4, "highest_NQR_line_MHz": 0.375}, "O1": {"Vzz_1e21_V_per_m2": -3.57, "asymmetry": 0.79, "isotope": "17O", "quadrupole_coupling_size_MHz": 2.21, "highest_NQR_line_MHz": 0.606}, "O2": {"Vzz_1e21_V_per_m2": 3.7, "asymmetry": 0.44, "isotope": "17O", "quadrupole_coupling_size_MHz": 2.29, "highest_NQR_line_MHz": 0.663}, "O3": {"Vzz_1e21_V_per_m2": 5.96, "asymmetry": 0.84, "isotope": "17O", "quadrupole_coupling_size_MHz": 3.69, "highest_NQR_line_MHz": 1.0}, "O4": {"Vzz_1e21_V_per_m2": -6.65, "asymmetry": 0.31, "isotope": "17O", "quadrupole_coupling_size_MHz": 4.12, "highest_NQR_line_MHz": 1.21}, "O5": {"Vzz_1e21_V_per_m2": 2.87, "asymmetry": 0.31, "isotope": "17O", "quadrupole_coupling_size_MHz": 1.77, "highest_NQR_line_MHz": 0.522}, "O6": {"Vzz_1e21_V_per_m2": -3.21, "asymmetry": 0.43, "isotope": "17O", "quadrupole_coupling_size_MHz": 1.99, "highest_NQR_line_MHz": 0.576}, "O7": {"Vzz_1e21_V_per_m2": 3.09, "asymmetry": 0.32, "isotope": "17O", "quadrupole_coupling_size_MHz": 1.91, "highest_NQR_line_MHz": 0.562}, "O8": {"Vzz_1e21_V_per_m2": -3.76, "asymmetry": 0.97, "isotope": "17O", "quadrupole_coupling_size_MHz": 2.33, "highest_NQR_line_MHz": 0.619}, "O9": {"Vzz_1e21_V_per_m2": 4.36, "asymmetry": 0.83, "isotope": "17O", "quadrupole_coupling_size_MHz": 2.7, "highest_NQR_line_MHz": 0.734}, "O10": {"Vzz_1e21_V_per_m2": 3.29, "asymmetry": 0.95, "isotope": "17O", "quadrupole_coupling_size_MHz": 2.04, "highest_NQR_line_MHz": 0.544}, "O11": {"Vzz_1e21_V_per_m2": 3.91, "asymmetry": 0.27, "isotope": "17O", "quadrupole_coupling_size_MHz": 2.42, "highest_NQR_line_MHz": 0.715}, "O12": {"Vzz_1e21_V_per_m2": 3.6, "asymmetry": 0.27, "isotope": "17O", "quadrupole_coupling_size_MHz": 2.23, "highest_NQR_line_MHz": 0.66}}}, "ground_state": {"method": "r²SCAN+U", "program": "dft", "energy_above_hull_meV_per_atom": 65, "magnetic_order": "antiferromagnetic"}, "notes_on_the_results": {"notes": ["Where the asymmetry is near 1, Vzz's sign and axis say little.", "The remaining notes are on the crystal's structure and ground state.", "The electrons with a U may settle in several states, and this is the lowest that a search found in this cell."]}, "run_times": {"this_property": ["r²SCAN+U single point with electric field gradients (37 atoms, 84 k-points, spin-polarised): 2.7 min on 16 vCPUs (AMD EPYC)."]}}